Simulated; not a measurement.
{"formula": "Ba3MgSi2", "space_group": "Ibam", "property": "dielectric response", "method": {"name": "r²SCAN perturbation theory, at 0 K", "program": "dft", "known_error": "In our tests against measurements, in r²SCAN, electronic permittivities were typically 5% off (81 crystals)."}, "caution": "Some of these results are doubtful; see the notes after them.", "structure": {"cell": {"a": 7.806, "b": 15.335, "c": 6.966}, "sites": [["Ba", "4a", 0, 0, 0.25], ["Ba", "8j", 0.1877, 0.3197, 0], ["Mg", "4b", 0.5, 0, 0.25], ["Si", "8j", 0.207, 0.6067, 0]], "relaxed_in": "r²SCAN", "starting_structure": "a calculated one from the Alexandria database"}, "values": {"static_permittivity": null, "electronic_permittivity": null, "ionic_permittivity": null, "refractive_index": null, "principal_refractive_indices": null, "birefringence": null, "reflectance_below_the_gap": null, "electronic_polarisability_Å3_per_formula_unit": null, "static_permittivity_tensor": null, "electronic_permittivity_tensor": null, "born_charges_e": null, "infrared_active_frequencies_cm-1": null, "permittivity_that_each_adds": null, "other_optical_frequencies_cm-1": null, "highest_polar_longitudinal_frequency_cm-1": null}, "ground_state": {"method": "r²SCAN", "program": "dft", "energy_above_hull_meV_per_atom": 77, "magnetic_order": "none"}, "notes_on_the_results": {"notes": ["The k-mesh may be coarse for the vibrations. It wasn't refined further, since a small error in their forces would change the static permittivity by under 4%.", "The numbers that follow are only as calculated, and are too unsure to count as results. In r²SCAN the least direct gap is only 0.25 eV, under our limit of 0.3 eV, below which the response to a field may not be converged.", "Electronic permittivity ε∞, with the ions held: 19.56 along a, 13.56 along b and 16.05 along c, with a mean of 16.39. Well below the gap and above the vibrations, the mean gives a refractive index of 4.048, and the birefringence is 0.741. The least direct gap is only 0.25 eV in r²SCAN, whose gaps are usually too narrow, so the electronic permittivity and the figures that grow with it may be too large. In our tests r²SCAN's ε∞ was 7% above measurement in GaAs, but 29% in Cu₂O, whose band edge has d states.", "Born charges in e, as means over directions: Ba1 +1.03 (principal values +0.12, +0.85 and +2.12), Ba2 +2.59 (principal values +2.03, +2.53 and +3.21), Mg +1.78 (principal values +1.37, +1.91 and +2.06), Si −4.00 (principal values −4.68, −3.99 and −3.32).", "Static permittivity, with the ions free and the cell held: 32.9 along a, 22.4 along b and 39.9 along c, with a mean of 31.7. Of the 15.3 that the ions add to the mean permittivity, 4.76 comes from the vibration at 52 cm⁻¹ (kinetic energy 93% Ba), 2.07 from that at 218 cm⁻¹ (56% Mg and 43% Si) and 2.06 from that at 198 cm⁻¹ (54% Mg and 44% Si). The lowest vibration that adds 0.1 or more is at 46 cm⁻¹ (84% Ba and 10% Si), and adds 0.48. The polar vibrations' mean frequency, weighted by what each adds and taken over inverse squares, is 79 cm⁻¹.", "Optical vibrations at Γ, without the longitudinal shift, run from 46 to 239 cm⁻¹, and number 33. The lowest optical vibration's kinetic energy is 84% Ba and 10% Si, and the highest one's 99% Si. With the field that a long polar wave brings, the highest frequency in any direction is 257 cm⁻¹, and that vibration's kinetic energy is 70% Si and 27% Mg.", "The remaining notes are on the crystal's structure and ground state.", "In r²SCAN, a gap as narrow as this crystal's is often half the real one, or less."]}, "run_times": {"this_property": ["r²SCAN DFPT Γ-point phonons, permittivity and Born charges with their ground state (12 atoms, 96 k-points, 768-point k-mesh for the density and further k-points of its own for the field's response): 2.4 min on 16 vCPUs (Intel Xeon)."]}}